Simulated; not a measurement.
{"formula": "CaC2O4", "space_group": "C2/m", "property": "refractive index and optical absorption", "method": {"name": "r²SCAN by independent particles, moved to HSE06's gap, without excitons, local fields, phonons or spin–orbit coupling", "program": "dft", "known_error": "In our tests on 54 crystals with direct gaps over 1.2 eV, it missed the refractive index measured below the gap by 3% on average, while Abbe numbers were about a quarter too high, and absorption near the edge was often only half the measured."}, "notes": ["Local fields, which are strong in a molecule or a molecular ion, would lower the index most along its bonds, and can halve the birefringence, though they hardly changed a carbonate's.", "Coordinates of k are in the reciprocal axes of the conventional cell.", "The remaining notes are on the crystal's structure and ground state.", "The gap in r²SCAN is typically 20 to 30% too narrow, by our tests."], "values": {"refractive_index_at_long_wavelengths": 1.51, "electronic_permittivity": 2.29, "refractive_index_at_589_nm": 1.53, "refractive_index_at_589_nm_by_polarisation": {"along b": 1.44, "at 3° from c": 1.53, "nearly perpendicular to the bc plane": 1.62}, "birefringence_at_long_wavelengths": 0.17, "birefringence_at_589_nm": 0.181, "abbe_number": 50, "onset_of_direct_absorption_at_1_per_μm_eV": 5.51, "onset_above_band_gap_eV": 0.57, "onset_of_direct_absorption_at_10_per_μm_eV": 6.34, "direct_absorption_at_589_nm_per_μm": 0, "efficiency_of_an_ideal_solar_cell_0.5_μm_thick_by_direct_absorption_percent": 0.0}, "structure": {"cell": {"a": 9.752, "b": 7.369, "c": 6.215, "beta": 101.65}, "sites": [["Ca", "4i", 0.1789, 0, 0.9661], ["C", "4g", 0, 0.3942, 0], ["C", "4i", 0.0695, 0, 0.4559], ["O", "4i", 0.0547, 0, 0.2492], ["O", "4i", 0.182, 0, 0.5917], ["O", "8j", 0.1122, 0.3182, 0.9818]], "relaxed_in": "r²SCAN", "starting_structure": "a calculated one from the Open Quantum Materials Database"}, "ground_state": {"method": "r²SCAN", "program": "dft", "energy_above_hull_meV_per_atom": 70, "magnetic_order": "none"}, "notes_on_the_results": {"notes": ["Every transition is moved up by 1.37 eV, which makes the least direct gap 5.09 eV, as in HSE06. The band gap in HSE06 is 4.94 eV, and without phonons nothing is absorbed between the two.", "The transition across r²SCAN's least direct gap, at a point near k = (0.02, 0.41, 0.49), is forbidden or nearly so: its Kane energy 2|p|²/m is under 0.01 eV. The first transition at that point whose mean Kane energy is 1 eV or more lies 1.95 eV higher.", "Direct absorption that is under 1 per μm, but can still matter in a thick piece, begins at the least direct gap of 5.09 eV.", "Some polarisation reaches 1 per μm at 5.42 eV, and at 5.76 eV all of them do, a spread of 0.34 eV. The first polarisation lies at 41° from c and the last along b, 90° apart. In between, the strongest absorption falls back to 1.4 per μm, at 5.75 eV.", "Up to 12 eV, the mean ε₂, smoothed by 0.1 eV, has peaks of 4.3 at 7.1 eV, 3.4 at 9.6 eV and 2.4 at 11.3 eV.", "The onsets share the error of HSE06's gap. In our tests on crystals other than halides to which it gave 4 to 6 eV, HSE06 missed 14 measured band gaps by 0.4 eV on average, nearly always too narrow, and 28 edges of absorption by as much, either way."]}, "run_times": {"this_property": ["HSE06 single point with band energies (14 atoms, 3×3×3 k-mesh, bands at 7 k-points): 13 s on 16 vCPUs (AMD EPYC).", "r²SCAN single point with independent-particle optics (14 atoms, 84 k-points, 98 bands, k·p interpolation between the k-points): 37 s on 4 vCPUs (AMD EPYC).", "r²SCAN single point with independent-particle optics (14 atoms, 84 k-points, 1 k-point for the optics, 36 empty bands): 13 s on 4 vCPUs (AMD EPYC).", "Together these used 6.8 vCPU-minutes."]}}